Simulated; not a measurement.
{"formula": "MgGa2TiO6", "space_group": "R3", "property": "electric field gradients and quadrupole couplings", "method": {"name": "r²SCAN", "program": "dft", "known_error": "In our tests on 74 crystals, 83 quadrupole couplings of various elements lay typically 10% from the measured ones, and within 25% four times in five, though small ones can be far off."}, "notes": ["The gradients are for atoms at rest. Vzz is the tensor's principal value of largest size. A coupling is the size of eQVzz/h, for the isotope's tabulated quadrupole moment Q (Stone, IAEA, INDC(NDS)-0833, 2021). A site's number counts its element's sites in the structure's order.", "The remaining notes are on the crystal's structure and ground state.", "In a wide-gap oxide of Ti, V, Nb, Ta, Mo or W, the gap in r²SCAN is typically 0 to 15% below the measured edge of absorption, by our tests."], "values": {"sites": {"Mg": {"Vzz_1e21_V_per_m2": 0.74, "asymmetry": 0.0, "isotope": "25Mg", "quadrupole_coupling_size_MHz": 3.58, "highest_NQR_line_MHz": 1.07}, "Ga1": {"Vzz_1e21_V_per_m2": 5.13, "asymmetry": 0.0, "Vzz_axis": "along c", "isotope": "69Ga", "quadrupole_coupling_size_MHz": 21.2, "highest_NQR_line_MHz": 10.6}, "Ga2": {"Vzz_1e21_V_per_m2": 0.66, "asymmetry": 0.0, "Vzz_axis": "along c", "isotope": "69Ga", "quadrupole_coupling_size_MHz": 2.72, "highest_NQR_line_MHz": 1.36}, "Ti": {"Vzz_1e21_V_per_m2": 2.6, "asymmetry": 0.0, "isotope": "49Ti", "quadrupole_coupling_size_MHz": 15.5, "highest_NQR_line_MHz": 3.32}, "O1": {"Vzz_1e21_V_per_m2": 5.14, "asymmetry": 0.4, "isotope": "17O", "quadrupole_coupling_size_MHz": 3.18, "highest_NQR_line_MHz": 0.927}, "O2": {"Vzz_1e21_V_per_m2": 5.29, "asymmetry": 0.56, "isotope": "17O", "quadrupole_coupling_size_MHz": 3.27, "highest_NQR_line_MHz": 0.931}}}, "structure": {"cell": {"a": 5.025, "c": 13.615}, "sites": [["Mg", "3a", 0, 0, 0], ["Ga", "3a", 0, 0, 0.2144], ["Ga", "3a", 0, 0, 0.7078], ["Ti", "3a", 0, 0, 0.5004], ["O", "9b", 0.002, 0.315, 0.1079], ["O", "9b", 0.0445, 0.6803, 0.2713]], "relaxed_in": "r²SCAN", "starting_structure": "a calculated one from the Alexandria database"}, "ground_state": {"method": "r²SCAN", "program": "dft", "energy_above_hull_meV_per_atom": 55, "magnetic_order": "none"}, "notes_on_the_results": {"notes": ["By Löwdin's projections, Ga1's p orbital along the axis of Vzz holds 0.44 electrons, and the two across it 0.45 each on average; Ga2's p orbital along the axis of Vzz holds 0.44 electrons, and the two across it 0.46 each on average. These counts move charge from anions to cations, so they compare only between sites with like neighbours, and to about 0.03 electron. In our tests an imbalance of under 0.2 electron followed the gradient poorly."]}, "run_times": {"this_property": ["r²SCAN single point with electric field gradients (10 atoms, 432 k-points): 15 s on 4 vCPUs (AMD EPYC).", "r²SCAN single point (10 atoms, 432 k-points): 20 s on 4 vCPUs (AMD EPYC).", "Together these used 2.3 vCPU-minutes."]}}